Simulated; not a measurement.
{"formula": "Ca6Pd5Pt", "space_group": "Cmmm", "property": "Bader charges", "method": {"name": "r²SCAN, with Bader's analysis of the density", "program": "our DFT code", "known_error": "In our tests on over 100 crystals, our DFT code's and VASP's mean charges of an element differed by 0.01 e in the median, and by about 0.3 e at most, in perchlorates, where our DFT code's match a calculation with all the electrons."}, "notes": ["Sites are numbered by element in the order of the structure's list, and are given only where an element's atoms differ by 0.05 e or more.", "A Bader charge is not an oxidation state: in a salt it's usually smaller, and in an alloy it also counts how the atoms share the space.", "Our own script averages the atoms' charges, and gives any maximum of the density on a bond between two like atoms of a non-metal or metalloid to those atoms.", "Electrons between the atoms, as in an electride, count as an atom's unless the density has a maximum there.", "The values leave out spin–orbit coupling."], "structure": {"cell": {"a": 4.948, "b": 14.852, "c": 6.98}, "sites": [["Ca", "4k", 0, 0, 0.2541], ["Ca", "8n", 0, 0.3351, 0.2514], ["Pd", "2b", 0.5, 0, 0], ["Pd", "4i", 0, 0.1671, 0], ["Pd", "4j", 0, 0.1699, 0.5], ["Pt", "2c", 0.5, 0, 0.5]], "relaxed_in": "r²SCAN", "starting_structure": "a calculated one from the Alexandria database"}, "values": {"mean_charges_e": {"Ca": 1.34, "Pd": -1.28, "Pt": -1.66}, "charges_of_unlike_sites_e": {"Pd1": -1.25, "Pd2": -1.32, "Pd3": -1.25}, "mean_basin_volumes_Å3": {"Ca": 13.3, "Pd": 29.0, "Pt": 31.8}}, "ground_state": {"method": "r²SCAN", "program": "our DFT code", "energy_above_hull_meV_per_atom": 14, "magnetic_order": "none"}, "run_times": {"this_property": ["Our DFT code, r²SCAN single point with Bader charges (12 atoms, 360 k-points): 16 s on 16 vCPUs (AMD EPYC)."]}}